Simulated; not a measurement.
{"formula": "Sn2P2Se6", "space_group": "P2_1/c", "property": "relaxed structure and ground state", "method": {"name": "B3LYP", "program": "dft", "in_general": "The crystal is relaxed with density functional theory in a plane-wave PAW code, using B3LYP, a hybrid functional that was fitted to molecules, with a fifth of exact exchange, with spin. DFT starts from a learned potential's guess (PET-MAD or PET-OMat) where that lies near the starting structure, and from the starting structure too where the guess goes far. A few collinear magnetic orders are tried wherever a moment survives, and the relaxation keeps the starting symmetry unless such an order lowers it. All this is at 0 K, for perfectly ordered crystals, without zero-point energy, spin–orbit coupling, a Hubbard U or long-range dispersion forces. Here r²SCAN relaxes each crystal first and searches its magnetic orders. B3LYP then relaxes it again on a coarser k-mesh, and its energy is corrected to the usual mesh by the change that r²SCAN shows between the two. In HSE06, where we tested it, that leaves an error of about 2 meV per atom in an insulator, and up to 20 in a metal. Where both functionals give a crystal no moments and a gap of over 0.15 eV, and r²SCAN shows that the coarser mesh displaces its structure, that is corrected in the same way."}, "notes": ["Its formula, as written here, counts as 2 formula units."], "caution": "Some of these results are doubtful; see the notes after them.", "structure": {"cell": {"a": 7.08, "b": 8.421, "c": 12.487, "beta": 124.13}, "sites": [["Sn", "4e", 0.2474, 0.1574, 0.2856], ["P", "4e", 0.118, 0.5947, 0.0718], ["Se", "4e", 0.099, 0.2122, 0.9346], ["Se", "4e", 0.3016, 0.6866, 0.987], ["Se", "4e", 0.353, 0.0145, 0.7639]], "relaxed_in": "B3LYP", "starting_structure": "a measured one from the Crystallography Open Database", "before_relaxation": {"space_group": "P2_1/c", "cell": {"a": 6.81, "b": 7.679, "c": 11.706, "beta": 124.47}, "sites": [["Sn", "4e", 0.2158, 0.1251, 0.254], ["P", "4e", 0.1249, 0.6062, 0.0649], ["Se", "4e", 0.1083, 0.1916, 0.944], ["Se", "4e", 0.2862, 0.6979, 0.9585], ["Se", "4e", 0.3787, 0.0075, 0.7693]]}}, "values": {"volume_Å3_per_atom": 30.81, "density_g_per_cm3": 4.17, "formation_energy_eV_per_atom": -0.25, "band_gap_eV": 2.8, "least_direct_gap_eV": 2.85, "magnetic_order": "none"}, "measured": ["Measured at an unlisted temperature: a = 6.810 Å, b = 7.679 Å, c = 11.706 Å and β = 124.47° (Soviet Physics, Crystallography 33, 761, 1988; COD 1540830). The relaxed volume is 22.1% larger. In the measured cell, the relaxed fractional coordinates put the farthest atom 0.39 Å from its measured place. One Sn atom's nearest neighbours in the measured crystal include Se at 3.10 Å, and in the relaxed one those two lie 3.53 Å apart, while another Se has come from 3.20 to 2.85 Å."], "notes_on_the_results": {"notes": ["Relaxed Sn₂P₂Se₆ (its formula unit is taken as SnPSe₃): space group P2_1/c, 20 atoms in the primitive cell, 30.81 Å³ per atom, 4.17 g/cm³", "Neighbours: Sn has 3 Se (1 at 2.82, 1 at 2.85 and 1 at 2.91 Å) [SnSe₃ trigonal pyramid]. P has 3 Se (2 at 2.21 and 1 at 2.23 Å) and 1 P at 2.28 Å. Se1 has 1 P at 2.21 Å and 1 Sn at 2.82 Å (P–Se–Sn 101°). Se2 has 1 P at 2.23 Å and 1 Sn at 2.85 Å (P–Se–Sn 97°). Se3 has 1 P at 2.21 Å and 1 Sn at 2.91 Å (P–Se–Sn 115°).", "DFT ends in this structure from the starting structure. From a learned potential's guess it ends in another form, which isn't clearly lower. The other start was tried in r²SCAN alone.", "Formation energy: −0.250 eV per atom, from grey Sn (space group Fd-3m), black P (space group Cmce; measured enthalpies usually start from red P or else from white P, which lies higher) and trigonal Se (space group P3_121).", "Magnetism: no moments.", "r²SCAN had relaxed the crystal to 27.00 Å³ per atom.", "Band gap (B3LYP): 2.80 eV, indirect, from a point near k = (0.16, 0.29, −0.19) to the zone-boundary point k = (0.5, 0, 0). The least direct gap is 2.85 eV, at a point near k = (0, 0.28, 0). On this structure r²SCAN's gap is 1.92 eV, and its least direct gap is 1.96 eV. Here k is in the reciprocal axes of the conventional cell."]}, "run_times": {"this_calculation": ["r²SCAN single point, 3 runs (20 atoms): from 11 s (72 k-points) to 18 s (24 k-points, spin-polarised) on 16 vCPUs, summing to 46 s.", "r²SCAN single point, 2 runs (20 atoms): 13 s (12 k-points) and 21 s (24 k-points, spin-polarised) on 4 vCPUs (AMD EPYC).", "r²SCAN relaxation, 4 runs (20 atoms): from 12 s (72 k-points, 2 steps) to 51 s (24 k-points, 9 steps) on 16 vCPUs (AMD EPYC), summing to 93 s.", "B3LYP relaxation, 2 runs (20 atoms, 12 k-points): 39 s (2 steps) and 3.0 min (10 steps) on 16 vCPUs.", "r²SCAN single point with band energies, 4 runs (20 atoms, 16 k-points): from 8 s (bands at 15 k-points) to 21 s (bands at 54 k-points) on 16 vCPUs (Intel Xeon), summing to 61 s.", "B3LYP single point with band energies (20 atoms, 16 k-points, bands at 3 k-points): 34 s on 32 vCPUs (AMD EPYC).", "Together these used 2.2 vCPU-hours."]}}